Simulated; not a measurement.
{"material": "amorphous Zr₉₄Al₆ oxide", "family": "amorphous high-κ oxides", "design": {"base": "Zr", "second": "Al", "second_percent": 6, "third": null, "third_percent": 0, "fourth": null, "fourth_percent": 0, "nitrogen": 0}, "nominal_atomic_percent": {"Al": 2.02, "O": 66.33, "Zr": 31.65}, "method": "One cell of this glass, which learned potentials quenched from the melt and DFT then relaxed. One cell's values scatter about the glass's. Springs kept the hot anions from pairing. So fast a quench leaves more disorder than a real glass has, and the composition may really crystallise or unmix. VASP then calculated the cells in r²SCAN+rVV10 at one k-point, without spin. A cell counts as relaxed if no force is over 0.15 eV/Å. A learned potential proposes how the ions follow a strain or a field, and directions in which it slides are pinned. That can leave one cell's modulus a fifth too high. The moduli are Voigt's averages, an upper bound. Neighbours are counted within 1.32 times the cation's usual distance to its three nearest anions, and their means are over the cations. The mean bond length averages each kind of bond's median. The formation energy is from the elements' crystals and molecules, whose runs had their own cutoff and k-meshes, with no correction. The electrons' responses are plain r²SCAN's. The spectrum is of independent electrons on a finer mesh, with the empty bands raised by HSE06's shift. Tauc's line is fitted where α is 30,000 to 200,000 per cm, and no gap is given where it ends well below the cells' lowest transitions. The index is at 633 nm, from ε∞ in a finite field, with that spectrum's dispersion.", "check_against_measurements": {"summary": "Against measurements on dense films and bulk glasses of oxides and oxynitrides, this method's mean error, and its root-mean-square error in a change, were: density 1% low and 5% (45 cases); Young's modulus 18% low and 21% (29 cases); index 1% high and 3% (34 cases); dielectric constant κ 3% low and 37% (76 cases); Tauc gap 13% low and 23% (31 cases, and 1 with no value). Over amorphous materials of all sorts, they were 1% high and 2% for 50 bond lengths, and 1% high and 13% for 53 coordination numbers. No formation energy or thermal conductivity was compared.", "properties": {"density": {"bar": "met", "least_change_taken_as_resolved": "12%"}, "Young's modulus": {"bar": "missed, with an error in a change of 21% (23% among films), against a bar of 11% and 64% for predicting no change", "least_change_taken_as_resolved": "26%"}, "refractive index": {"bar": "missed, with an error in a change of 4.1% among films, against a bar of 3.5% and 19% for predicting no change", "least_change_taken_as_resolved": "7%"}, "dielectric constant κ": {"bar": "missed, with an error in a change of 37% (45% among films), against a bar of 15% and 90% for predicting no change", "least_change_taken_as_resolved": "57%"}, "Tauc gap": {"bar": "missed, with an error in a change of 23%, against a bar of 9% and 39% for predicting no change", "least_change_taken_as_resolved": "26%"}, "mean bond length": {"bar": "missed, with an error in a change of 2.7% among films, against a bar of 2% and 22% for predicting no change", "least_change_taken_as_resolved": "4%"}, "mean coordination number": {"bar": "missed, with an error in a change of 13% (15% among films), against a bar of 10% and 69% for predicting no change", "least_change_taken_as_resolved": "17%"}}}, "known_limit": "In the comparison with measurements, five of nine films with much La or Zr had a calculated κ of 1.6 to 1.8 times the measured one, though two of LaLuO₃ had a third too little. So a rise in κ that comes from adding either may not be real.", "atoms_in_the_cell": {"Al": 2, "O": 67, "Zr": 32}, "density_g_per_cm3": 5.486, "youngs_modulus_gpa": 144.536, "mean_coordination": 6.5, "mean_bond_length_angstrom": 2.114, "formation_energy_ev_per_atom": -3.643, "static_dielectric_constant": 23.698, "refractive_index": 2.191, "tauc_gap_ev": 4.935, "bulk_modulus_gpa": 123.147, "shear_modulus_gpa": 55.404, "electronic_dielectric_constant": 4.634, "hse06_gap_between_levels_at_gamma_ev": 4.671, "failures": [], "structure_from_the_learned_potential": {"cubic_cell_side_angstrom": 10.713, "positions_angstrom": {"Al": [[6.662, 4.193, 4.738], [3.943, 1.916, 10.452]], "O": [[3.331, 8.84, 7.273], [0.345, 6.584, 8.834], [7.41, 4.347, 10.267], [3.806, 4.909, 6.209], [1.988, 0.473, 6.632], [2.062, 1.188, 3.65], [8.186, 0.484, 6.309], [4.98, 4.643, 8.6], [5.863, 9.818, 8.179], [1.181, 8.346, 4.082], [5.302, 2.829, 0.302], [9.262, 6.249, 6.446], [0.4, 3.351, 1.825], [0.512, 5.781, 3.807], [6.587, 2.809, 7.79], [3.345, 7.341, 5.085], [5.539, 5.728, 0.9], [2.609, 2.451, 0.742], [2.974, 7.923, 10.384], [5.886, 4.716, 3.192], [2.041, 10.258, 9.076], [8.253, 6.683, 9.185], [10.585, 2.306, 7.053], [7.909, 8.676, 7.082], [5.176, 9.668, 2.282], [4.484, 2.378, 2.806], [5.4, 3.034, 5.317], [3.468, 1.955, 8.673], [0.455, 1.474, 10.315], [5.759, 6.927, 8.41], [6.473, 5.489, 6.127], [9.309, 8.257, 4.83], [0.083, 10.382, 5.095], [7.114, 0.759, 1.509], [10.156, 0.068, 8.184], [8.146, 5.529, 4.029], [1.416, 3.573, 8.768], [8.464, 1.588, 9.594], [1.027, 6.03, 0.755], [5.61, 8.357, 10.676], [8.043, 3.039, 4.588], [7.977, 9.779, 10.347], [10.567, 7.892, 1.944], [3.048, 6.563, 8.32], [2.779, 2.696, 5.596], [6.618, 7.59, 3.257], [6.231, 0.568, 4.424], [8.012, 7.58, 0.962], [10.622, 8.658, 10.029], [0.67, 8.436, 6.831], [8.254, 9.894, 3.151], [0.418, 3.568, 4.683], [2.187, 10.362, 1.487], [3.232, 4.899, 0.17], [8.158, 3.0, 2.046], [4.411, 0.22, 10.318], [3.864, 9.995, 4.594], [1.195, 5.49, 6.428], [3.424, 7.761, 2.295], [10.166, 4.644, 10.026], [4.795, 0.855, 6.648], [2.887, 5.028, 3.012], [8.762, 4.071, 7.718], [10.265, 10.668, 1.528], [10.009, 1.577, 3.529], [5.84, 8.238, 5.649], [9.183, 5.41, 1.7]], "Zr": [[6.355, 10.22, 6.208], [7.065, 5.021, 8.475], [0.78, 1.674, 5.153], [9.653, 3.981, 3.212], [3.727, 9.41, 0.848], [10.223, 9.394, 3.175], [4.342, 6.343, 10.021], [4.397, 4.161, 1.847], [7.652, 7.036, 5.37], [7.306, 2.508, 0.295], [7.263, 5.972, 2.073], [1.272, 4.089, 0.106], [4.607, 3.185, 7.184], [7.042, 9.363, 1.527], [10.635, 4.813, 8.005], [1.105, 1.344, 1.809], [2.2, 9.402, 5.593], [7.048, 8.348, 9.198], [2.248, 4.564, 4.908], [1.233, 1.492, 8.436], [9.875, 10.5, 10.255], [4.231, 1.455, 4.445], [1.603, 6.86, 2.46], [8.49, 2.074, 7.663], [4.715, 8.289, 3.775], [1.654, 8.134, 8.806], [7.894, 1.305, 3.362], [9.618, 9.652, 6.634], [3.949, 10.581, 8.272], [0.114, 6.888, 5.453], [9.832, 6.662, 0.05], [4.349, 6.726, 6.814]]}}, "structure_relaxed_by_dft": {"cubic_cell_side_angstrom": 10.698, "positions_angstrom": {"Al": [[6.681, 4.188, 4.73], [3.94, 1.917, 10.447]], "O": [[3.343, 8.821, 7.273], [0.365, 6.55, 8.822], [7.377, 4.386, 10.335], [3.827, 4.913, 6.182], [2.033, 0.473, 6.661], [2.089, 1.15, 3.675], [8.186, 0.454, 6.299], [4.959, 4.614, 8.61], [5.845, 9.777, 8.174], [1.178, 8.339, 4.071], [5.294, 2.83, 0.317], [9.27, 6.209, 6.407], [0.375, 3.333, 1.832], [0.48, 5.786, 3.767], [6.583, 2.786, 7.821], [3.328, 7.349, 5.078], [5.477, 5.738, 0.909], [2.623, 2.444, 0.778], [2.89, 7.858, 10.421], [5.892, 4.702, 3.177], [2.04, 10.23, 9.089], [8.262, 6.641, 9.105], [10.596, 2.374, 7.036], [7.901, 8.63, 7.106], [5.141, 9.692, 2.276], [4.478, 2.399, 2.828], [5.434, 3.027, 5.321], [3.466, 1.956, 8.679], [0.486, 1.496, 10.308], [5.753, 6.895, 8.42], [6.489, 5.471, 6.123], [9.299, 8.279, 4.855], [0.142, 10.336, 5.17], [7.098, 0.774, 1.529], [10.148, 0.145, 8.152], [8.125, 5.528, 4.0], [1.443, 3.583, 8.759], [8.482, 1.623, 9.593], [0.982, 6.016, 0.75], [5.535, 8.357, 10.656], [8.088, 3.04, 4.589], [7.92, 9.816, 10.323], [10.526, 7.955, 1.937], [3.047, 6.559, 8.296], [2.795, 2.695, 5.602], [6.603, 7.6, 3.193], [6.25, 0.556, 4.423], [7.921, 7.558, 0.809], [10.532, 8.659, 9.942], [0.688, 8.399, 6.837], [8.241, 9.856, 3.114], [0.452, 3.527, 4.591], [2.159, 10.321, 1.508], [3.195, 4.879, 0.166], [8.195, 2.987, 2.056], [4.399, 0.225, 10.307], [3.895, 9.976, 4.632], [1.194, 5.458, 6.39], [3.411, 7.766, 2.294], [10.131, 4.615, 9.988], [4.812, 0.864, 6.646], [2.877, 5.059, 2.997], [8.731, 4.062, 7.714], [10.241, 10.666, 1.48], [10.037, 1.373, 3.554], [5.844, 8.204, 5.632], [9.162, 5.449, 1.68]], "Zr": [[6.351, 10.188, 6.215], [7.042, 4.993, 8.498], [0.805, 1.657, 5.168], [9.644, 4.052, 3.192], [3.705, 9.381, 0.822], [10.217, 9.465, 3.202], [4.296, 6.328, 10.005], [4.366, 4.161, 1.841], [7.657, 7.019, 5.364], [7.302, 2.507, 0.311], [7.219, 5.963, 2.026], [1.24, 4.069, 0.108], [4.603, 3.18, 7.176], [7.005, 9.363, 1.518], [10.618, 4.784, 7.974], [1.112, 1.329, 1.821], [2.203, 9.388, 5.592], [7.046, 8.302, 9.222], [2.266, 4.557, 4.884], [1.253, 1.512, 8.431], [9.826, 10.526, 10.225], [4.247, 1.444, 4.452], [1.566, 6.897, 2.423], [8.499, 2.068, 7.638], [4.706, 8.289, 3.755], [1.642, 8.119, 8.802], [7.913, 1.3, 3.376], [9.614, 9.608, 6.665], [3.945, 10.568, 8.254], [0.131, 6.879, 5.43], [9.797, 6.661, 0.006], [4.357, 6.736, 6.799]]}}, "run_times": ["melt and quench on the learned potential PET-MAD-S 1.6 (with VASP's single points, to correct its pressure), 6 runs (101 atoms): 6,839 to 9,248 s each on 4 vCPUs (AMD EPYC).", "r²SCAN+rVV10 relaxation in VASP, 6 runs (101 atoms): 237 to 655 s each on 16 vCPUs (AMD EPYC, Intel Xeon).", "r²SCAN response to a field in VASP, 4 runs (101 atoms): 1,654 to 2,679 s each on 16 vCPUs (AMD EPYC).", "r²SCAN+rVV10 force constants in VASP, 4 runs (101 atoms): 460 to 830 s each on 16 vCPUs (AMD EPYC, Intel Xeon).", "r²SCAN+rVV10 elastic constants in VASP, 6 runs (101 atoms): 687 to 1,249 s each on 16 vCPUs (AMD EPYC, Intel Xeon).", "HSE06 levels in VASP, 4 runs (101 atoms): 186 to 289 s each on 16 vCPUs (AMD EPYC, Intel Xeon).", "r²SCAN optical spectrum in VASP, 4 runs (101 atoms): 862 to 1,327 s each on 16 vCPUs (AMD EPYC)."]}